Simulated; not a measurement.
{"formula": "Li6SnI8", "space_group": "Fm-3m", "property": "band gap", "method": {"name": "HSE06, without phonons or spin–orbit coupling, but for the values that name the coupling", "program": "dft", "known_error": "In our tests on 31 oxides and halides of Zn, Cd, Ga, In, Ge, Sn or Sb, HSE06's gap was nearly always narrower than the measured one, by 0.55 eV on average."}, "notes": ["The change that spin–orbit coupling makes to the gap is from HSE06 made self-consistent with it."], "structure": {"cell": {"a": 12.088}, "sites": [["Li", "24d", 0, 0.25, 0.25], ["Sn", "4a", 0, 0, 0], ["I", "8c", 0.25, 0.25, 0.25], ["I", "24e", 0.2587, 0, 0]], "relaxed_in": "r²SCAN+rVV10", "starting_structure": "a calculated one from the Alexandria database"}, "values": {"band_gap_eV": 3.08, "gap_type": "indirect", "valence_top_at": "W", "conduction_bottom_at": "L", "least_direct_gap_eV": 3.42, "least_direct_gap_at": "L", "band_gap_with_spin_orbit_eV": 3.0, "least_direct_gap_with_spin_orbit_eV": 3.32}, "ground_state": {"method": "r²SCAN+rVV10", "program": "dft", "energy_above_hull_meV_per_atom": 11, "band_gap_eV": 2.68, "band_gap_with_spin_orbit_eV": 2.61, "magnetic_order": "none"}, "run_times": {"this_property": ["HSE06 single point with band energies, 2 runs (15 atoms): 5 s (2×2×2 k-mesh, bands at 1 k-point) and 27 s (3×3×3 k-mesh, bands at 3 k-points) on 16 vCPUs.", "HSE06+SOC single point with band energies (15 atoms, 2×2×2 k-mesh, bands at 1 k-point): 38 s on 32 vCPUs (Intel Xeon).", "Together these used 29 vCPU-minutes."]}}